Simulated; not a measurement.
{"formula": "Ba2CaIn2P4", "space_group": "C2/m", "property": "lattice thermal conductivity", "of": {"temperature_K": 600}, "method": {"name": "the phonons' Boltzmann equation with three-phonon, four-phonon and isotope scattering, and wave-like tunnelling between branches, on forces from r²SCAN+rVV10", "program": "The DFT code, phono3py 4.13 and FourPhonon 1.3, with our own scripts for the force constants", "known_error": "In our test of r²SCAN near 300 K on 7 crystals with such strongly damped phonons, it was typically a factor of 1.4 from the measured value, and mostly too low."}, "notes": ["Ba and Ca are ordered here on sites with like surroundings, over which a real sample may mix them at random. The conductivity is the ordered model's. Scattering by disorder is left out, so the disordered alloy's may be several times lower, above all where it mixes unlike masses.", "The conductivity is a mean over directions, for the perfect lattice as it is at 0 K, whether or not that survives to this temperature.", "The force constants were fitted to the forces in 158 randomly displaced supercells, with Born charges found by perturbation theory with r²SCAN.", "The strongest bonds set the cubic forces' share, which says little of a loosely held atom.", "The carriers' medians are weighted by the heat that each mode carries, and that of the free path needn't be the product of the other two. These medians follow whichever modes still carry the heat, so more scattering can raise them.", "Branches are counted from the lowest at each wavevector.", "The phonons' mesh has 1,350 wavevectors, and a listed mode's share of the heat is that of all its equivalent wavevectors together. The modes nearest Γ also stand for the longer waves that the mesh misses, so their shares, and those of the lowest frequencies, depend on the mesh.", "Tunnelling between branches is in the conductivity, and is left out of the shares of the heat and of the medians.", "Wavevectors q are in the reciprocal axes of the conventional cell."], "caution": "Some of these results are doubtful; see the notes after them.", "structure": {"cell": {"a": 16.009, "b": 4.176, "c": 7.614, "beta": 108.73}, "sites": [["Ba", "4i", 0.1219, 0, 0.5464], ["Ca", "2a", 0, 0, 0], ["In", "4i", 0.3339, 0, 0.0098], ["P", "4i", 0.2141, 0, 0.2025], ["P", "4i", 0.4807, 0, 0.254]], "relaxed_in": "r²SCAN+rVV10", "starting_structure": "a calculated one from the Alexandria database"}, "values": {"conductivity_W_per_m_K": 1.2, "conductivity_by_axis_W_per_m_K": {"a": 0.94, "b": 1.7, "c": 0.85}, "principal_conductivities_W_per_m_K": [0.85, 0.97, 1.7], "isotopically_pure_conductivity_W_per_m_K": 1.2, "conductivity_in_100_nm_grains_W_per_m_K": 0.96, "conductivity_by_axis_within_one_100_nm_grain_W_per_m_K": {"a": 0.78, "b": 1.4, "c": 0.68}, "frequency_below_which_heat_is_carried_in_100_nm_grains_cm-1": {"50%": 49, "90%": 147}, "percent_of_heat_by_the_lowest_three_branches_in_100_nm_grains": 63, "lattice_thermal_diffusivity_mm2_per_s": 0.77, "isochoric_heat_capacity_MJ_per_m3_K": 1.52, "heat_carriers": {"median_free_path_nm": 13, "median_speed_km_per_s": 2.1, "median_lifetime_ps": 5.7, "percent_of_heat_capacity_that_carries_half_the_heat": 1.0}, "frequency_below_which_heat_is_carried_cm-1": {"50%": 42, "90%": 118}, "percent_of_heat_by_frequency_cm-1": {"0 to 25": 19, "25 to 50": 40, "50 to 75": 18, "75 to 100": 8, "100 to 125": 5, "125 to 150": 1, "150 to 175": 1, "175 to 200": 1, "200 to 225": 1, "over 225": 4}, "percent_of_heat_by_branch": {"1": 18, "2": 27, "3": 25, "4": 4, "5": 3, "6": 2, "7 to 27": 21}, "modes_that_carry_the_most_heat": [{"branch": 3, "at": "q = (0, 1/15, 0)", "equivalent_wavevectors": 2, "frequency_cm-1": 26, "speed_km_per_s": 4.7, "lifetime_ps": 30, "percent_of_heat": 3.5}, {"branch": 3, "at": "q = (0, 0, 1/9)", "equivalent_wavevectors": 2, "frequency_cm-1": 23, "speed_km_per_s": 4.4, "lifetime_ps": 26, "percent_of_heat": 2.3}, {"branch": 3, "at": "q = (1/5, 1/15, 0)", "equivalent_wavevectors": 4, "frequency_cm-1": 31, "speed_km_per_s": 4.3, "lifetime_ps": 14, "percent_of_heat": 2.1}, {"branch": 2, "at": "q = (0, 1/15, 1/9)", "equivalent_wavevectors": 4, "frequency_cm-1": 20, "speed_km_per_s": 2.6, "lifetime_ps": 35, "percent_of_heat": 1.9}, {"branch": 3, "at": "q = (1/5, 1/15, −1/9)", "equivalent_wavevectors": 4, "frequency_cm-1": 33, "speed_km_per_s": 4.2, "lifetime_ps": 13, "percent_of_heat": 1.9}, {"branch": 3, "at": "q = (1/5, 0, 0)", "equivalent_wavevectors": 2, "frequency_cm-1": 18, "speed_km_per_s": 4.0, "lifetime_ps": 25, "percent_of_heat": 1.6}, {"branch": 2, "at": "q = (1/5, 0, −1/9)", "equivalent_wavevectors": 2, "frequency_cm-1": 14, "speed_km_per_s": 2.6, "lifetime_ps": 52, "percent_of_heat": 1.6}, {"branch": 3, "at": "q = (0, 1/15, 1/9)", "equivalent_wavevectors": 4, "frequency_cm-1": 32, "speed_km_per_s": 4.0, "lifetime_ps": 9.8, "percent_of_heat": 1.3}], "heat_capacity_weighted_anharmonic_linewidth_percent_of_frequency": 5.1, "cubic_forces_at_classical_thermal_displacements_percent_of_harmonic": 28, "four_phonon_percent_of_heat_carrying_phonons_scattering": 14, "tunnelling_percent_of_conductivity": 14}, "ground_state": {"method": "r²SCAN+rVV10", "program": "dft", "energy_above_hull_meV_per_atom": 12, "magnetic_order": "none"}, "notes_on_the_results": {"notes": ["The direction of the lowest principal value lies 14° from c.", "The conductivity would be 15% higher without four-phonon scattering, and 1% lower in the relaxation-time approximation.", "Our own correction for the longest sound waves, which phono3py's mesh samples poorly, gives 10% of the conductivity.", "The grains' walls are taken to scatter every phonon. The conductivity in grains includes 0.16 W/(m K) of tunnelling, which was calculated again with the walls' scattering added to the modes' widths. The values by axis within one grain include tunnelling.", "Tunnelling isn't calculated again for the mean values without four-phonon scattering and with one isotope of each element, but is held at 0.16 W/(m K).", "By the fitted force constants, the lowest optical mode at Γ is 54 cm⁻¹, moving the atoms mostly along b, with 100% of its kinetic energy on Ba; and the lowest mode of the waves that double the cell, at q = (0, 0, 1/2), is 34 cm⁻¹, moving the atoms mostly along b, with 40% of its kinetic energy on Ba, 40% on In and 15% on P. Under 40 cm⁻¹ the fit can be off by tens of cm⁻¹, and can hide a weak instability. A mode can be low because its atoms are heavy, so these shares needn't show which atom is held most loosely.", "At 600 K its phonons are strongly damped. Heat then also shifts their frequencies, which is left out, and can change the value by a third or more.", "A separate calculation of its harmonic spectrum, by frozen waves, found no imaginary mode at its own wavevectors.", "The remaining notes are on the crystal's structure and ground state.", "At its size, the gap in r²SCAN+rVV10 is typically 20 to 40% too narrow, by our tests, and can be under half the real one."]}, "run_times": {"this_property": ["Drawing of randomly displaced supercells: 2 s on 4 vCPUs (AMD EPYC).", "r²SCAN+rVV10 single point, 126 runs: from 5 s (45 atoms, 4 k-points) to 17 s (27 atoms, 18 k-points) on 16 vCPUs, summing to 21 min.", "r²SCAN+rVV10 single point, 36 runs (27 atoms): from 15 s to 26 s (both of those: 2×2×2 k-mesh) on 4 vCPUs, summing to 11 min.", "r²SCAN DFPT permittivity and Born charges with their ground state (9 atoms, 160 k-points, further k-points of its own for the field's response): 2.5 min on 16 vCPUs (AMD EPYC).", "phono3py and FourPhonon, phonon Boltzmann transport with three-phonon scattering and randomly sampled four-phonon processes, after a fit of force constants to given forces (9 atoms, 1,350 three-phonon q-points): 5.8 min on 16 vCPUs (AMD EPYC).", "Together these used 8.4 vCPU-hours."]}}